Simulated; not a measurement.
{"formula": "Rb3CaSn2Br9", "space_group": "P-3m1", "property": "electric field gradients and quadrupole couplings", "method": {"name": "r²SCAN+rVV10", "program": "dft", "known_error": "In our tests on 74 crystals, 83 quadrupole couplings of various elements lay typically 10% from the measured ones, and within 25% four times in five, though small ones can be far off."}, "notes": ["The gradients are for atoms at rest. Vzz is the tensor's principal value of largest size. A coupling is the size of eQVzz/h, for the isotope's tabulated quadrupole moment Q (Stone, IAEA, INDC(NDS)-0833, 2021). A site's number counts its element's sites in the structure's order.", "Spin–orbit coupling is left out, which can move the gradients at and beside Sn. In our tests it moved some heavy elements' by next to nothing, and Bi's in Bi₂Se₃ by over half.", "The remaining notes are on the crystal's structure and ground state.", "The gap of a halide in r²SCAN+rVV10 is typically 25 to 35% too narrow, by our tests.", "With spin–orbit coupling a gap in r²SCAN+rVV10 is usually too narrow, so it needn't be nearer the real one than the gap without."], "structure": {"cell": {"a": 8.095, "c": 9.962}, "sites": [["Rb", "1a", 0, 0, 0], ["Rb", "2d", "1/3", "2/3", 0.3521], ["Ca", "1b", 0, 0, 0.5], ["Sn", "2d", "1/3", "2/3", 0.8336], ["Br", "3e", 0.5, 0, 0], ["Br", "6i", 0.165, 0.835, 0.6622]], "relaxed_in": "r²SCAN+rVV10", "starting_structure": "a calculated one from the Alexandria database"}, "values": {"sites": {"Rb1": {"Vzz_1e21_V_per_m2": 0.023, "asymmetry": 0.0, "isotope": "87Rb", "quadrupole_coupling_size_MHz": 0.075, "highest_NQR_line_MHz": 0.038}, "Rb2": {"Vzz_1e21_V_per_m2": 0.0}, "Ca": {"Vzz_1e21_V_per_m2": 0.092, "asymmetry": 0.0, "isotope": "43Ca", "quadrupole_coupling_size_MHz": 0.09, "highest_NQR_line_MHz": 0.019}, "Sn": {"Vzz_1e21_V_per_m2": -0.049, "asymmetry": 0.0}, "Br1": {"Vzz_1e21_V_per_m2": 22.9, "asymmetry": 0.05, "Vzz_axis": "towards a neighbouring Sn", "isotope": "79Br", "quadrupole_coupling_size_MHz": 171, "highest_NQR_line_MHz": 85.4}, "Br2": {"Vzz_1e21_V_per_m2": 12.7, "asymmetry": 0.03, "Vzz_axis": "along its bonds to Ca and Sn", "isotope": "79Br", "quadrupole_coupling_size_MHz": 94.9, "highest_NQR_line_MHz": 47.5}}}, "ground_state": {"method": "r²SCAN+rVV10", "program": "dft", "energy_above_hull_meV_per_atom": 72, "magnetic_order": "none"}, "notes_on_the_results": {"notes": ["By Löwdin's projections, Br1's p orbital along the axis of Vzz holds 1.63 electrons, and the two across it 1.93 each on average; Br2's p orbital along the axis of Vzz holds 1.73 electrons, and the two across it 1.91 each on average. These counts move charge from anions to cations, so they compare only between sites with like neighbours, and to about 0.03 electron. In our tests such counts followed large changes of a gradient, but not always those of about 10%.", "At Rb2, Vzz is under 0.005 in size, and is counted as zero."]}, "run_times": {"this_property": ["r²SCAN+rVV10 single point with electric field gradients (15 atoms, 100 k-points): 13 s on 16 vCPUs (Intel Xeon).", "r²SCAN+rVV10 single point (15 atoms, 100 k-points): 17 s on 16 vCPUs (Intel Xeon).", "Together these used 8.0 vCPU-minutes."]}}